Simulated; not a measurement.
{"formula": "Sc5O5N", "space_group": "C2/m", "property": "plasma frequency and Fermi velocity", "method": {"name": "r²SCAN", "program": "The DFT code and BoltzTraP2 26.3.1", "known_error": "In our tests on 28 metals, its plasma frequencies missed the measured ones by 13% in the median and were mostly too high, most of all in the magnets Fe and FeSn, at 1.7 and 2.6 times the measured."}, "notes": ["BoltzTraP2 interpolated the bands from 429 irreducible k-points. The sums over the Fermi surface are at 300 K, without spin–orbit coupling. The plasma frequency is Drude's, unscreened. All electrons are taken to have one mean free path λ, which isn't calculated. Correlations that make electrons heavier are left out."], "structure": {"cell": {"a": 9.942, "b": 4.349, "c": 6.236, "beta": 108.57}, "sites": [["Sc", "2a", 0, 0, 0], ["Sc", "4i", 0.3363, 0, 0.6651], ["Sc", "4i", 0.3462, 0, 0.1786], ["O", "2d", 0, 0.5, 0.5], ["O", "4i", 0.1769, 0, 0.8512], ["O", "4i", 0.1779, 0, 0.3269], ["N", "2b", 0, 0.5, 0]], "relaxed_in": "r²SCAN", "starting_structure": "a calculated one from the Alexandria database"}, "values": {"plasma_frequency_eV": 4.23, "rms_fermi_velocity_1e5_m_per_s": 5.58, "resistivity_times_mean_free_path_1e-16_ohm_m2": 15.9, "lowest_plasma_frequency_eV": 3.53, "highest_plasma_frequency_eV": 4.85, "resistivity_times_mean_free_path_along_best_axis_1e-16_ohm_m2": 12.8, "resistivity_times_mean_free_path_along_worst_axis_1e-16_ohm_m2": 20.5}, "ground_state": {"method": "r²SCAN", "program": "dft", "energy_above_hull_meV_per_atom": 47, "magnetic_order": "none"}, "notes_on_the_results": {"notes": ["The plasma frequency is 4.85 eV along b, 4.20 at 20° from the normal to the ab plane and 3.53 at 6° from [10−1], with a root mean square of 4.23. On their own k-mesh, these sums have 0.26 states per eV and atom at the Fermi level.", "The resistivity times λ is 12.8 × 10⁻¹⁶ Ω m² along b, 16.3 at 20° from the normal to the ab plane and 20.5 at 20° from a, with a harmonic mean of 15.9."]}, "run_times": {"this_property": ["r²SCAN single point with band energies, 3 runs (11 atoms, 405 k-points): from 10 s (bands at 164 k-points) to 16 s (bands at 320 k-points) on 16 vCPUs (AMD EPYC), summing to 39 s.", "BoltzTraP2, band interpolation and Boltzmann transport, 2 runs (11 atoms, 3 bands): 5 s (164 irreducible k-points) and 6 s (429 irreducible k-points) on 4 vCPUs (AMD EPYC).", "Together these used 11 vCPU-minutes."]}}